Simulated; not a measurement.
{"formula": "Rb2Mo3As3", "space_group": "P-6m2", "property": "electric field gradients and quadrupole couplings", "method": {"name": "r²SCAN+rVV10", "program": "dft", "known_error": "In our tests on 74 crystals, 83 quadrupole couplings of various elements lay typically 10% from the measured ones, and within 25% four times in five, though small ones can be far off."}, "notes": ["The gradients are for atoms at rest. Vzz is the tensor's principal value of largest size. A coupling is the size of eQVzz/h, for the isotope's tabulated quadrupole moment Q (Stone, IAEA, INDC(NDS)-0833, 2021). A site's number counts its element's sites in the structure's order."], "values": {"sites": {"Rb1": {"Vzz_1e21_V_per_m2": -0.67, "asymmetry": 0.0, "isotope": "87Rb", "quadrupole_coupling_size_MHz": 2.17, "highest_NQR_line_MHz": 1.08}, "Rb2": {"Vzz_1e21_V_per_m2": -7.37, "asymmetry": 0.56, "isotope": "87Rb", "quadrupole_coupling_size_MHz": 23.8, "highest_NQR_line_MHz": 12.5}, "Mo1": {"Vzz_1e21_V_per_m2": -10.8, "asymmetry": 0.66, "isotope": "95Mo", "quadrupole_coupling_size_MHz": 5.77, "highest_NQR_line_MHz": 1.61}, "Mo2": {"Vzz_1e21_V_per_m2": -7.81, "asymmetry": 0.25, "isotope": "95Mo", "quadrupole_coupling_size_MHz": 4.16, "highest_NQR_line_MHz": 1.23}, "As1": {"Vzz_1e21_V_per_m2": 10.1, "asymmetry": 0.48, "Vzz_axis": "at right angles to c", "isotope": "75As", "quadrupole_coupling_size_MHz": 76.0, "highest_NQR_line_MHz": 39.4}, "As2": {"Vzz_1e21_V_per_m2": 11.4, "asymmetry": 0.25, "Vzz_axis": "at right angles to c", "isotope": "75As", "quadrupole_coupling_size_MHz": 85.6, "highest_NQR_line_MHz": 43.2}}}, "structure": {"cell": {"a": 10.403, "c": 4.432}, "sites": [["Rb", "1a", 0, 0, 0], ["Rb", "3k", 0.2053, 0.7947, 0.5], ["Mo", "3j", 0.7577, 0.2423, 0], ["Mo", "3k", 0.5804, 0.4196, 0.5], ["As", "3j", 0.4988, 0.5012, 0], ["As", "3k", 0.8362, 0.1638, 0.5]], "relaxed_in": "r²SCAN+rVV10", "starting_structure": "a calculated one from the Open Quantum Materials Database"}, "ground_state": {"method": "r²SCAN+rVV10", "program": "dft", "energy_above_hull_meV_per_atom": 0, "magnetic_order": "none"}, "notes_on_the_results": {"notes": ["By Löwdin's projections, As1's p orbital along the axis of Vzz holds 1.22 electrons, and the two across it 1.36 each on average; As2's p orbital along the axis of Vzz holds 1.21 electrons, and the two across it 1.37 each on average. These counts move charge from anions to cations, so they compare only between sites with like neighbours, and to about 0.03 electron. In our tests an imbalance of under 0.2 electron followed the gradient poorly.", "At Rb1, Rb2, Mo1 and Mo2, a coarser mesh of k-points may change the gradient by up to a quarter, or by 0.04 × 10²¹ V/m² where it is small."]}, "run_times": {"this_property": ["r²SCAN+rVV10 single point with electric field gradients, 2 runs (16 atoms): 17 s (275 k-points) and 28 s (504 k-points) on 16 vCPUs (AMD EPYC).", "r²SCAN+rVV10 single point (16 atoms, 275 k-points): 23 s on 16 vCPUs (AMD EPYC).", "Together these used 18 vCPU-minutes."]}}